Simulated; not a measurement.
{"title": "GeH₄(g) → GeH₃* + H*, at two bonded surface atoms (bare Si and bare Ge) on otherwise H-covered Si(110)", "sort": "dissociative adsorption", "process": "epitaxy on Si from the vapour, or its doping, pretreatment or contamination", "equation": "GeH₄(g) → GeH₃* + H*", "surface": "H-covered Si(110): unreconstructed. Each dangling bond bears H, except at the reacting site. The site is two bonded surface atoms (Si and Ge), which are bare. What it costs to uncover a site isn't counted. In the equation, * marks a group on the surface.", "molecules": ["germane"], "series": [{"series": "dissociative adsorption, as the site's atoms change (reaction: GeH₄(g) → GeH₃* + H*; crystal: Si; face: (110); cover of the other sites: H; site: two bonded surface atoms)", "what_changes": "the site's atoms", "here": "at two bonded surface atoms (bare Si and bare Ge)"}, {"series": "dissociative adsorption, as the face changes (reaction: GeH₄(g) → GeH₃* + H*; crystal: Si; cover of the other sites: H; site's atoms: Si and Ge)", "what_changes": "the face", "here": "(110), at two bonded surface atoms (bare Si and bare Ge)"}, {"series": "dissociative adsorption, as the reaction changes (crystal: Si; face: (110); cover of the other sites: H; at two bonded surface atoms (bare Si and bare Ge))", "what_changes": "the reaction", "here": "GeH₄(g) → GeH₃* + H*"}], "method": {"slab": "The slab has 5 atomic layers, and was built at the bulk's r²SCAN+rVV10 lattice constants. Its lowest layer is held, as is the underside's ending of H. The top's reconstruction and cover were chosen, and weren't tested against others. For this record DFT relaxed all but the 24 held atoms of the slab's 82 (GeSi₅₉H₂₂), in a periodic cell of 11.53 by 10.87 Å at 90° (1.25 nm²) that is 25 Å high.", "dft": "Plane-wave PAW DFT in our DFT code, with a cutoff of 510 eV (around which the plane waves fade out), a 2×2 mesh of k-points shifted from Γ by 0.5 and 0.5 of a step, Gaussian smearing of 0.02 eV and a dipole correction. Each gas is one molecule in a box, at the same cutoff. Structures were converged on r²SCAN+rVV10's own forces, to 0.03 eV/Å unless a doubt says otherwise, by our optimiser, in which a learned potential only chooses the next point. Each energy is then a single point with a search for lower electronic states, magnetic ones included. The values in HSE06-D3(BJ), rev-vdW-DF2 and RPBE are such single points on r²SCAN+rVV10's structures, and not those methods' own minima or saddles. RPBE has no dispersion term, so can put a state that dispersion binds, as it does a large adsorbed molecule, far too high.", "search": "Paths were searched with the potential PET-MAD (PET-MAD-S 1.6, learned from r²SCAN without spin), with D3(BJ) added. From 2 choices of reacting atoms it relaxed 98 poses with the bonds half made, tried to climb from 7 of them to saddles, and drove the bonds from 10 other starts, and found 9 paths, repeats included. The choices were of these sorts: GeH₃ goes to the Si atom and H to the Ge atom; GeH₃ goes to the Ge atom and H to the Si atom. 3 of the lowest paths were then tried in DFT. The record gives one that runs downhill from the gas if there is one, and otherwise the lowest, preferring those without side reactions. Each saddle has a negative curvature in DFT, and was followed down on both sides. A lower path, or another reaction altogether, may exist. Any barrier between the gas and the path's start wasn't searched for in DFT.", "clusters": "A value “on a cluster” is the slab's in HSE06-D3(BJ), plus the named method's less HSE06-D3(BJ)'s on H16Ge2Si5, which is cut from each structure around the reacting atoms, with H on its 10 cut bonds. A gas is its own cluster. Those runs are our DFT code's, all-electron and scalar-relativistic, with the functionals in x2c-TZVPPall with added diffuse functions, and with no counterpoise correction. CCSD(T) is on restricted Hartree–Fock orbitals, with a frozen core and frozen natural orbitals, in x2c-TZVPPall, and MP2 adds the step to x2c-QZVPPall with diffuse functions, without extrapolating. Whatever the cluster leaves out, such as most of a molecule's binding by dispersion, stays the hybrid's. As a test of the cut, the change from r²SCAN+rVV10 to HSE06-D3(BJ) in the reaction energy differs by 0.04 eV between cluster and slab, or 5% of that value.", "zero_point_terms": "They are harmonic, from the vibrations of 13 atoms at and around the reacting bonds, with all the others held. Each is for r²SCAN+rVV10's own states, and needn't suit a method whose value is between others.", "warnings": "The optimiser's points go through the program's interface for dynamics, which can warn of a trajectory's energy whenever the search jumps to an unrelated structure. A real change of electronic state at a given structure shows against its single point, and is then listed as a doubt."}, "known_errors": ["This sort of step missed our check against measurements. Against 3 measured activation energies of hydrides' and HCl's sticking on Si(001) and Ge(001), with zero-point terms added and the lowest of our mechanisms for each, r²SCAN+rVV10 was off by 0.33 eV on average (98% of their mean size), and too low in each. On the same structures the error was 0.26 eV (77%) in HSE06-D3(BJ), 0.21 eV (62%) in rev-vdW-DF2, 0.19 eV (57%) in RPBE. An apparent activation energy of sticking is only a rough measure of the saddle's energy from the gas.", "In 94 random steps of this kind, a second search with two to four times the tries found a path more than 0.1 eV lower, or one with no barrier, in 6, where barriers averaged 1.0 eV. Six slower ones hadn't ended, and neither search can find a mechanism that wasn't among its routes.", "On our structures, mostly of non-metals, VASP's single points repeated 133 of r²SCAN+rVV10's barriers to 0.008 eV on average (1% of their mean size), and 159 reaction energies to 0.012 eV (1%). A finer k-mesh moved such values by under 0.01 eV on average (under 1%), and by 0.17 eV at most.", "Energies are electronic ones, extrapolated to no smearing, with no zero-point, thermal or entropy terms and no spin–orbit coupling. They hold for this slab and coverage, and the slab's size wasn't varied for this case."], "doubts": ["Some of these results are doubtful; see the notes after them."], "reacting_bonds": {"site_and_mechanism": "GeH₃ goes to the Si atom and H to the Ge atom", "bonds_to_form": ["Ge83–Si5", "H84–Ge2"], "bonds_to_break": ["Ge83–H84"]}, "outcome": "One saddle was found on the path.", "values": [{"quantity": "barrier", "definition": "The energy of the saddle less that of the path's start.", "eV": null}, {"quantity": "saddle's energy from the gas", "definition": "The energy of the saddle less that of the reactants apart. It's negative where the saddle lies below the gas's level.", "eV": null}, {"quantity": "reverse barrier, with further reactions", "definition": "The energy of the saddle less that of the path's end. It isn't that of the equation as written, since other bonds have changed too (in the path's end, Si5–H84 formed).", "eV": null}, {"quantity": "largest rise", "definition": "Each method's own largest rise from one state to a later one, between the reactants and the products, among the states that it calculated. In r²SCAN+rVV10 it's from the path's start to the saddle.", "eV": null}, {"quantity": "adsorption energy", "definition": "The energy of the path's start less that of the reactants apart. It's negative where the gas binds, before it reacts. Only places near the reacting sites were searched.", "eV": {"r²SCAN+rVV10": -0.38, "CCSD(T) on a cluster": -0.33, "HSE06-D3(BJ)": -0.47, "rev-vdW-DF2": -0.34, "RPBE": 0.15, "ωB97M-V on a cluster": -0.4}, "agreement": "The slab's 3 methods with dispersion agree on the sign, and span 0.13 eV, or 34% of r²SCAN+rVV10's value. RPBE, without dispersion, has the opposite sign to r²SCAN+rVV10.", "zero_point_term_to_add_eV": {"r²SCAN+rVV10": 0.03}}, {"quantity": "reaction energy, with further reactions", "definition": "The energy of the path's end less that of the reactants apart. It's negative where the step releases energy. The product is the minimum in which this path ends, and may not be the lowest. It isn't that of the equation as written, since other bonds have changed too (in the path's end, Si5–H84 formed).", "eV": {"r²SCAN+rVV10": -0.78, "CCSD(T) on a cluster": -0.77, "HSE06-D3(BJ)": -0.88, "rev-vdW-DF2": -0.66, "RPBE": -0.1, "ωB97M-V on a cluster": -0.82}, "agreement": "The slab's 3 methods with dispersion agree on the sign, and span 0.22 eV, or 28% of r²SCAN+rVV10's value. RPBE, without dispersion, has the same sign as r²SCAN+rVV10.", "zero_point_term_to_add_eV": {"r²SCAN+rVV10": 0.03}}, {"quantity": "reaction energy to the lowest product found", "definition": "The same equation's energy, to the lowest product of a separate search over sites and conformers, which a learned potential proposed and DFT relaxed. No path to that product was calculated. This case's series take this value. Its route or site, before it relaxed: GeH₃ goes to the Ge atom and H to the Si atom. In it Ge2 is bonded to Si4, Si5, Si14 and Ge83; Si5 is bonded to H84, Si3, Si17 and Ge2; Ge83 is bonded to H86, H85, H87 and Ge2; H84 is bonded to Si5.", "eV": {"r²SCAN+rVV10": -2.2, "HSE06-D3(BJ)": -2.31, "rev-vdW-DF2": -1.91, "RPBE": -1.42}, "agreement": "The slab's 3 methods with dispersion agree on the sign, and span 0.40 eV, or 18% of r²SCAN+rVV10's value. RPBE, without dispersion, has the same sign as r²SCAN+rVV10."}], "notes": ["No rate is given, since the barrier or the vibrations that were calculated don't support one.", "HSE06-D3(BJ)'s values, and those on a cluster that build on them, are less sure, since the program warned of the path's start and the path's end (dispersion reference change)."], "states": {"about": "All of these are r²SCAN+rVV10's, unless a key names another method. An atom's number is its place in the cell, and a bonded neighbour is any atom within about 1.3 times the sum of the covalent radii, which at a saddle can be a mere contact. Energies count from the surface before the step, with any arriving gas far away. An imaginary wavenumber is from DFT's curvature along a direction that the optimiser's model gave, so its size is a lower limit. Stiff vibrations are the harmonic ones above 1300 cm⁻¹, of the atoms around the reacting bonds alone. Bader's charges are left out where their basins were doubtful, and on a slab with covalent bonds between like atoms, where their signs can mislead. Löwdin's are on another scale, and are too positive by the electrons that their orbitals miss, as their mean shows. A slab's gap and edges are those of the whole thin slab at its k-points, surface states and underside included, so they aren't the material's own. Those points omit Γ, so they can overstate even the slab's gap, and serve only to compare states. Where a molecule has no bound empty level, its LUMO is a state of its box. The dipole is the whole cell's, and is positive where its positive end is on top.", "in_order": [{"state": "the surface before the step", "is": "a minimum", "stiff_vibrations_per_cm": [2132, 2157], "bonded_neighbours_Å": {"Ge2": "Si5 2.35, Si4 2.44, Si14 2.51", "Si5": "Si17 2.33, Si3 2.33, Ge2 2.35"}, "loewdin_charges_e": {"Ge2": -0.17, "Si5": 0.23, "mean of all atoms": 0.04}, "gap_eV": {"r²SCAN+rVV10": 1.13, "HSE06-D3(BJ)": 1.54}, "band_edges_from_the_vacuum_eV": {"r²SCAN+rVV10": {"highest_filled": -5.25, "lowest_empty": -4.12}, "HSE06-D3(BJ)": {"highest_filled": -5.45, "lowest_empty": -3.91}}, "dipole_e_Å": -0.06}, {"state": "the arriving gas", "is": "a molecule of GeH₄", "lengths_Å": {"Ge83–H84": 1.52}, "stiff_vibrations_per_cm": [2165, 2175, 2176, 2176], "bonded_neighbours_Å": {"Ge83": "H84 1.52, H87 1.52, H86 1.52, H85 1.52", "H84": "Ge83 1.52"}, "loewdin_charges_e": {"Ge83": 0.39, "H84": -0.04, "mean of all atoms": 0.04}, "homo_lumo_gap_eV": {"r²SCAN+rVV10": 8.5, "HSE06-D3(BJ)": 8.66}}, {"state": "the path's start", "is": "a minimum", "energy_eV": -0.38, "lengths_Å": {"Ge83–Si5": 3.22, "H84–Ge2": 3.38, "Ge83–H84": 1.59}, "stiff_vibrations_per_cm": [1780, 2115, 2139, 2163, 2195, 2199], "bonded_neighbours_Å": {"Ge2": "Si5 2.38, Si4 2.44, Si14 2.47", "Si5": "H84 1.86, Si17 2.34, Si3 2.35, Ge2 2.38", "Ge83": "H87 1.52, H85 1.52, H86 1.52, H84 1.59", "H84": "Ge83 1.59, Si5 1.86"}, "loewdin_charges_e": {"Ge2": -0.24, "Si5": 0.24, "Ge83": 0.49, "H84": -0.07, "mean of all atoms": 0.04}, "gap_eV": {"r²SCAN+rVV10": 1.41, "HSE06-D3(BJ)": 1.84}, "dipole_e_Å": 0.29, "other_bonds_since_the_reactants": "Si5–H84 formed"}, {"state": "the saddle", "is": "a saddle", "energy_eV": 0.2, "lengths_Å": {"Ge83–Si5": 2.64, "H84–Ge2": 2.21, "Ge83–H84": 1.9}, "angles_deg": {"H84–Ge83–Si5": 36, "Ge83–H84–Ge2": 153}, "imaginary_wavenumber_per_cm": 590, "stiff_vibrations_per_cm": [1828, 2115, 2126, 2150, 2157, 2176], "bonded_neighbours_Å": {"Ge2": "Si14 2.44, Si4 2.44, Si5 2.54", "Si5": "H84 1.56, Si17 2.35, Si3 2.35, Ge2 2.54, Ge83 2.64", "Ge83": "H86 1.52, H85 1.52, H87 1.53, H84 1.90, Si5 2.64", "H84": "Si5 1.56, Ge83 1.90"}, "loewdin_charges_e": {"Ge2": -0.2, "Si5": 0.16, "Ge83": 0.37, "H84": 0.07, "mean of all atoms": 0.04}, "gap_eV": {"r²SCAN+rVV10": 1.77, "HSE06-D3(BJ)": 2.19}, "dipole_e_Å": 0.15}, {"state": "the path's end", "is": "a minimum", "energy_eV": -0.78, "lengths_Å": {"Ge83–Si5": 2.39, "H84–Ge2": 1.74, "Ge83–H84": 3.4}, "stiff_vibrations_per_cm": [1445, 2123, 2135, 2145, 2156, 2158], "bonded_neighbours_Å": {"Ge2": "H84 1.74, Si14 2.45, Si4 2.46, Si5 2.67", "Si5": "H84 1.63, Si3 2.34, Si17 2.36, Ge83 2.39, Ge2 2.67", "Ge83": "H87 1.52, H86 1.52, H85 1.53, Si5 2.39", "H84": "Si5 1.63, Ge2 1.74"}, "loewdin_charges_e": {"Ge2": -0.08, "Si5": 0.19, "Ge83": 0.26, "H84": 0.02, "mean of all atoms": 0.04}, "gap_eV": {"r²SCAN+rVV10": 1.95, "HSE06-D3(BJ)": 2.38}, "dipole_e_Å": 0.03, "other_bonds_since_the_reactants": "Si5–H84 formed"}]}, "structures": {"about": "Positions in Å of the reacting groups and the atoms that hold them, with the vacuum along +z. The slab is periodic in its plane, so two bonded atoms may be printed a cell apart. The minima and saddles are r²SCAN+rVV10's.", "the path's start": "Ge2 3.78 1.09 15.29; Si3 7.67 1.37 14.84; Si4 1.97 2.67 14.88; Si5 5.60 2.44 14.59; Si14 3.87 0.06 13.05; Si17 5.75 4.10 12.94; Ge83 6.03 3.77 17.49; H84 5.78 3.74 15.92; H85 7.51 3.50 17.68; H86 5.62 5.17 17.92; H87 5.14 2.68 18.06", "the saddle": "Ge2 3.77 1.01 15.25; Si3 7.72 1.31 14.89; Si4 1.99 2.64 14.88; Si5 5.73 2.53 14.70; Si14 3.85 0.05 13.01; Si17 5.75 4.12 12.97; Ge83 6.19 3.64 17.05; H84 4.87 2.79 15.98; H85 7.71 3.80 17.02; H86 5.49 4.96 17.27; H87 5.79 2.60 18.09", "the path's end": "Ge2 3.80 1.08 15.20; Si3 7.67 1.34 14.85; Si4 1.92 2.65 14.89; Si5 5.83 2.78 14.89; Si14 3.81 -0.01 13.00; Si17 5.81 4.15 12.97; Ge83 5.49 3.65 17.08; H84 4.48 2.28 14.14; H85 6.19 2.65 18.00; H86 6.09 5.03 17.30; H87 4.00 3.68 17.42"}, "notes_on_the_results": {"doubts": ["At the path's end both halves lie nearest to Si5, for the atoms' sizes. So one hasn't wholly moved to its own site, and the way on to there wasn't calculated.", "By the path's end, Si5–H84 formed too. The equation doesn't show that, and the energies include it.", "Another proposed path, which might be lower, came to nothing in DFT. A fragment took another site first."]}, "run_times": ["relaxations with the learned potential PET-MAD and D3(BJ) (82 atoms): 34 s on 8 vCPUs (AMD EPYC).", "r²SCAN+rVV10 relaxation in our DFT code, with the learned potential PET-MAD choosing the steps, 7 runs (82 to 87 atoms): 38 to 102 s each on 16 vCPUs (AMD EPYC, Intel Xeon).", "r²SCAN+rVV10 single point in our DFT code, with a search for lower electronic states, 10 runs (82 to 87 atoms): 56 to 143 s each on 16 vCPUs (AMD EPYC, Intel Xeon).", "search for the step's paths with the learned potential PET-MAD and D3(BJ) (87 atoms): 1,925 s on 16 vCPUs (AMD EPYC).", "r²SCAN+rVV10 relaxation of a molecule in our DFT code, with the learned potential PET-MAD choosing the steps (5 atoms): 18 s on 8 vCPUs (AMD EPYC).", "r²SCAN+rVV10 single point of a molecule in our DFT code, with a search for lower electronic states (5 atoms): 19 s on 8 vCPUs (AMD EPYC).", "r²SCAN+rVV10 search for saddles and their ends in our DFT code, with the learned potential PET-MAD choosing the steps (87 atoms): 982 s on 16 vCPUs (AMD EPYC).", "rev-vdW-DF2 single point of a molecule in our DFT code, with a search for lower electronic states (5 atoms): 11 s on 8 vCPUs (AMD EPYC).", "RPBE single point of a molecule in our DFT code, with a search for lower electronic states (5 atoms): 6 s on 8 vCPUs (AMD EPYC).", "HSE06-D3(BJ) single point of a molecule in our DFT code, with a search for lower electronic states (5 atoms): 16 s on 8 vCPUs (AMD EPYC).", "rev-vdW-DF2 single point in our DFT code, with a search for lower electronic states, 2 runs (82 to 87 atoms): 63 to 154 s each on 16 vCPUs (Intel Xeon).", "RPBE single point in our DFT code, with a search for lower electronic states, 2 runs (82 to 87 atoms): 28 to 38 s each on 16 vCPUs (AMD EPYC).", "HSE06-D3(BJ) single point in our DFT code, with a search for lower electronic states (82 atoms): 13 s on one H200.", "rev-vdW-DF2 single points on 3 structures in our DFT code, with a search for lower electronic states (87 atoms): 137 s on 16 vCPUs (AMD EPYC).", "RPBE single points on 3 structures in our DFT code, with a search for lower electronic states (87 atoms): 95 s on 16 vCPUs (AMD EPYC).", "HSE06-D3(BJ) single points on 3 structures in our DFT code, with a search for lower electronic states (87 atoms): 53 s on one H200.", "r²SCAN+rVV10 force constants by finite differences in our DFT code, 4 runs (82 to 87 atoms): 340 to 684 s each on 16 vCPUs (AMD EPYC, Intel Xeon).", "r²SCAN+rVV10 force constants by finite differences in our DFT code (5 atoms): 53 s on 8 vCPUs (AMD EPYC).", "search for the lowest product with the learned potential PET-MAD and D3(BJ) (87 atoms): 161 s on 16 vCPUs (Intel Xeon).", "HSE06-D3(BJ) single point in our DFT code, with a search for lower electronic states (87 atoms): 379 s on 16 vCPUs (Intel Xeon).", "ωB97M-V single point in our DFT code, with a search for lower electronic states (87 atoms): 992 s on 16 vCPUs (AMD EPYC).", "single points of a molecule or a capped cluster in HSE06-D3(BJ), ωB97M-V, r²SCAN+rVV10, in a triple-zeta basis, in our DFT code, 5 runs (5 to 23 atoms): 4 to 37 s each on 8 vCPUs (AMD EPYC).", "CCSD(T) of a molecule or a capped cluster in a triple-zeta basis, with MP2 in a quadruple-zeta one, in our DFT code, 4 runs (18 to 23 atoms): 78 to 247 s each on 16 vCPUs (AMD EPYC).", "CCSD(T) of a molecule or a capped cluster in a triple-zeta basis, with MP2 in a quadruple-zeta one, in our DFT code (5 atoms): 5 s on 8 vCPUs (AMD EPYC)."]}